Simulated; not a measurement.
{"formula": "ScNb2Fe9", "space_group": "R-3m", "property": "plasma frequency and Fermi velocity", "method": {"name": "r²SCAN", "program": "The DFT code and BoltzTraP2 26.3.1", "known_error": "In our tests on 28 metals, its plasma frequencies missed the measured ones by 13% in the median and were mostly too high, most of all in the magnets Fe and FeSn, at 1.7 and 2.6 times the measured."}, "notes": ["BoltzTraP2 interpolated the bands from 396 irreducible k-points. The sums over the Fermi surface are at 300 K, without spin–orbit coupling. The plasma frequency is Drude's, unscreened. All electrons are taken to have one mean free path λ, which isn't calculated. Correlations that make electrons heavier are left out.", "These are the figures of the magnetic order that is given, and can change much with that order.", "The remaining notes are on the crystal's structure and ground state.", "r²SCAN puts the magnetic metals Cr, Fe and Co too low in energy beside many of their compounds, so one that has been made can seem unstable, most of all where that element is among its competing phases.", "r²SCAN can give a metal moments that are too large, or that the real one lacks, and can choose the wrong order."], "structure": {"cell": {"a": 4.889, "c": 23.661}, "sites": [["Sc", "3a", 0, 0, 0], ["Nb", "6c", 0, 0, 0.1431], ["Fe", "3b", 0, 0, 0.5], ["Fe", "6c", 0, 0, 0.3331], ["Fe", "18h", 0.1655, 0.8345, 0.2484]], "relaxed_in": "r²SCAN", "starting_structure": "a calculated one from the Alexandria database"}, "values": {"plasma_frequency_eV": 2.68, "rms_fermi_velocity_1e5_m_per_s": 2.63, "resistivity_times_mean_free_path_1e-16_ohm_m2": 19.5, "lowest_plasma_frequency_eV": 2.16, "highest_plasma_frequency_eV": 2.91, "resistivity_times_mean_free_path_along_best_axis_1e-16_ohm_m2": 16.8, "resistivity_times_mean_free_path_along_worst_axis_1e-16_ohm_m2": 28.9, "spin_polarisation_of_current_percent": 21}, "ground_state": {"method": "r²SCAN", "program": "dft", "energy_above_hull_meV_per_atom": 35, "magnetic_order": "ferrimagnetic"}, "notes_on_the_results": {"notes": ["The plasma frequency is 2.91 eV in the ab plane and 2.16 along c, with a root mean square of 2.68.", "The resistivity times λ is 16.8 × 10⁻¹⁶ Ω m² in the ab plane and 28.9 along c, with a harmonic mean of 19.5.", "The mean plasma frequency is 2.09 eV for the majority spin and 1.68 eV for the minority spin, which add in squares. In these sums the two spins have 0.31 and 0.23 states per eV and atom, with root-mean-square velocities of 2.70 and 2.52 × 10⁵ m/s. With one relaxation time, the current's spin polarisation is 21%, in favour of the majority spin."]}, "run_times": {"this_property": ["r²SCAN single point with band energies, 6 runs (12 atoms, 500 k-points, spin-polarised): from 15 s (bands at 58 k-points) to 44 s (bands at 320 k-points) on 16 vCPUs (AMD EPYC), summing to 2.7 min.", "BoltzTraP2, band interpolation and Boltzmann transport, 3 runs (12 atoms, 16 bands): from 6 s (58 irreducible k-points) to 7 s (396 irreducible k-points) on 4 vCPUs (AMD EPYC), summing to 19 s.", "Together these used 45 vCPU-minutes."]}}